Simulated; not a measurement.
{"formula": "Li2MgNpSe4", "space_group": "P2/m", "property": "relaxed structure and formation energy", "method": {"name": "r²SCAN", "program": "dft", "known_error": "On compounds of Pa to Cm in our tests, with or without rVV10, it missed over 50 measured formation enthalpies by 0.07 to 0.08 eV per atom and 147 volumes by 2.2% on average."}, "notes": ["A learned potential took the relaxation's first steps, and DFT finished it. No distortion of lower symmetry was looked for, except any that an order of spins or orbitals brings, so the crystal may be unstable against one.", "The values with spin–orbit coupling rest on a further run, with no atom moved and the spins started along c. All the others leave it out. With Pa to Cm we haven't tested the coupling's effect on the formation energy against measurement, and it can differ much between functionals and between programs.", "The hull is built from a list of measured and predicted phases of these elements, in the same method. Most of those were relaxed by a learned potential and then loosely by DFT, which in a few left the potential's cell as it was.", "In our tests the cohesive energies of Th to Cm missed by up to 1 eV per atom.", "A label such as Li1 counts that element's sites, in the structure's order.", "The formation energy is relative to bcc Li, hcp Mg, α-Np and trigonal Se.", "Our list of phases has no other structure of this formula, so none was compared.", "A partly filled 5f shell has several states in r²SCAN, and a calculation can end in one that is up to 0.1 eV per atom above the lowest, with another gap and another ranking of the magnetic orders.", "The moments on neptunium are the spins alone, without the orbital moment, which opposes the spin and is usually as large or larger. The real moments on neptunium, and their order, may be quite different, or they may vanish.", "Neptunium has no stable isotope, so this crystal is radioactive.", "r²SCAN can choose the wrong magnetic order, or give one to a crystal that really has none."], "values": {"formation_energy_eV_per_atom": -1.533, "energy_above_hull_meV_per_atom": 5, "cohesive_energy_eV_per_atom": 3.95, "band_gap_eV": 1.07, "gap_is_direct": false, "least_direct_gap_eV": 1.18, "density_g_per_cm3": 5.53, "volume_Å3_per_atom": 22.17, "magnetic_order": "antiferromagnetic", "kind_of_order_is_decided_in_this_method": true, "net_moment_μB_per_formula_unit": 0.0, "formation_energy_with_spin_orbit_eV_per_atom": -1.529, "band_gap_with_spin_orbit_eV": 0.98, "dimensions_of_bonding": 3, "is_polar": false, "nearest_neighbours_Å": {"Mg–Se": 2.77, "Li–Se": 2.78, "Np–Se": 2.78}, "neighbours": {"Li1": "6 Se (2 at 2.78 and 4 at 2.81 Å) [LiSe₆ octahedron]", "Li2": "6 Se (2 at 2.78 and 4 at 2.88 Å) [LiSe₆ octahedron]", "Mg": "6 Se (2 at 2.77 and 4 at 2.78 Å) [MgSe₆ octahedron, angles 87 to 93°]", "Np": "6 Se (2 at 2.78 and 4 at 2.84 Å) [NpSe₆ octahedron]", "Se1": "1 Np at 2.78 Å, 2 Mg at 2.78 Å and 3 Li (1 at 2.78 and 2 at 2.88 Å)", "Se2": "1 Mg at 2.77 Å, 3 Li (1 at 2.78 and 2 at 2.81 Å) and 2 Np at 2.84 Å"}, "shortest_distances_of_other_pairs_Å": {"Li–Li": 3.96, "Mg–Np": 3.96, "Li–Mg": 3.96, "Li–Np": 3.96}, "lowest_mixture_of_other_formulas": [{"formula": "Li2Se", "space_group": "Fm-3m", "share_of_atoms": 0.375, "formation_energy_eV_per_atom": -1.429, "structure_is_from": "the Materials Project"}, {"formula": "NpSe2", "space_group": "Pbcm", "share_of_atoms": 0.375, "formation_energy_eV_per_atom": -1.69, "structure_is_by_analogy": true}, {"formula": "MgSe", "space_group": "P6_3mc", "share_of_atoms": 0.25, "formation_energy_eV_per_atom": -1.473, "structure_is_from": "the Materials Project"}], "energy_above_that_mixture_meV_per_atom": 5}, "structure": {"cell": {"a": 6.808, "b": 4.032, "c": 6.831, "beta": 108.98}, "sites": [["Li", "1a", 0, 0, 0], ["Li", "1e", 0.5, 0.5, 0], ["Mg", "1f", 0, 0.5, 0.5], ["Np", "1g", 0.5, 0, 0.5], ["Se", "2m", 0.2412, 0, 0.7411], ["Se", "2n", 0.2466, 0.5, 0.2471]], "relaxed_in": "r²SCAN", "before_relaxation": {"source": "a calculated one from the Alexandria database", "space_group": "P2/m", "cell": {"a": 6.808, "b": 4.02, "c": 6.84, "beta": 109.34}, "sites": [["Li", "1a", 0, 0, 0], ["Li", "1e", 0.5, 0.5, 0], ["Mg", "1f", 0, 0.5, 0.5], ["Np", "1g", 0.5, 0, 0.5], ["Se", "2m", 0.2429, 0, 0.7429], ["Se", "2n", 0.2473, 0.5, 0.246]]}}, "notes_on_the_results": {"notes": ["Through its 6 Se, Li1 shares edges with 6 Li, 4 Mg and 2 Np, and corners with 6 Np. Through its 6 Se, Li2 shares edges with 6 Li, 2 Mg and 4 Np, and corners with 6 Mg. Through its 6 Se, Mg shares edges with 6 Li, 2 Mg and 4 Np, and corners with 6 Li. Through its 6 Se, Np shares edges with 6 Li, 4 Mg and 2 Np, and corners with 6 Li.", "The MgSe in the mixture lies 11 meV per atom below a measured form, which is in space group Fm-3m (COD 9008673).", "Its gap is called direct or indirect in the zone of the magnetic cell, which is twice as large as the crystal's primitive cell and folds its bands. r²SCAN puts the filled 5f levels of neptunium too high and the empty ones too low, so the real gap may be much wider than r²SCAN's."]}, "run_times": {"relaxation_and_ground_state": ["The learned potential PET-OMat, first guess at the structure, which DFT may not use (8 atoms): 13 s on 4 vCPUs (AMD EPYC).", "r²SCAN single point, 7 runs (8 atoms, spin-polarised): from 3.5 min to 5.7 min (both of those: 120 k-points, light settings) on 4 vCPUs (Intel Xeon), summing to 33 min.", "r²SCAN single point, 11 runs (spin-polarised): from 34 s (16 atoms, 60 k-points, light settings) to 8.4 min (16 atoms, 120 k-points) on 16 vCPUs (Intel Xeon), summing to 25 min.", "r²SCAN relaxation (8 atoms, 120 k-points, spin-polarised, 7 steps): 2.1 min on 16 vCPUs (Intel Xeon).", "r²SCAN single point with band energies, 2 runs (16 atoms, 120 k-points, spin-polarised): 7.3 min (bands at 44 k-points) and 7.8 min (bands at 81 k-points) on 16 vCPUs (Intel Xeon).", "r²SCAN single point with band energies (16 atoms, 16 k-points, bands at 11 k-points, spin-polarised): 6.0 min on 4 vCPUs (Intel Xeon).", "r²SCAN+SOC single point with band energies (16 atoms, 16 k-points, bands at 11 k-points): 7.8 min on 16 vCPUs (Intel Xeon).", "Together these used 16 vCPU-hours."]}}